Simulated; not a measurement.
{"formula": "K4Fe3F12", "space_group": "C2/m", "property": "relaxed structure and formation energy", "method": {"name": "r²SCAN+U (U = 2.5 eV on Fe)", "program": "dft", "known_error": "On oxides and halides with a U in our tests, it missed measured formation enthalpies by 0.03 eV per atom and volumes by 1% on average. Its competing phases and elements may have used any of our builds. Put on one zero, their energies agreed within 0.13 meV per atom in nine of ten, but about one magnetic run in fifty ended in another state."}, "notes": ["The hull is built from a list of measured and predicted phases of these elements, in the same method. Most of those were relaxed by a learned potential and then loosely by DFT, which in a few left the potential's cell as it was.", "The energies of the metals with a U, and of O₂, F₂ and Cl₂, each have a shift that is fitted to measured formation enthalpies.", "In our tests on fluorides of Cr and Co, the method favoured the metal's higher valence by about 0.2 eV per metal atom, which bears on the energy above the hull.", "A label such as K1 counts that element's sites, in the structure's order.", "The formation energy is relative to bcc K, Fe's fitted energy and F₂'s fitted energy.", "Our list of phases has no other structure of this formula, so none was compared.", "In our tests on five chlorides and bromides, the gap in r²SCAN with a U was up to 1.5 eV too narrow. We have tested no fluoride, whose gap may be several eV too narrow.", "r²SCAN+U can choose the wrong magnetic order, or give one to a crystal that really has none.", "With a U, an order of the d orbitals can distort a crystal far more than it really does."], "caution": "Some of these results are doubtful; see the notes after them.", "values": {"formation_energy_eV_per_atom": -2.869, "energy_above_hull_meV_per_atom": 0, "band_gap_eV": 1.49, "gap_is_direct": false, "least_direct_gap_eV": 3.45, "density_g_per_cm3": 3.44, "volume_Å3_per_atom": 14.02, "magnetic_order": "ferrimagnetic", "kind_of_order_is_decided_in_this_method": false, "net_moment_μB_per_formula_unit": 6.0, "dimensions_of_bonding": 3, "is_polar": false, "nearest_neighbours_Å": {"Fe–F": 1.88, "K–F": 2.66}, "neighbours": {"K1": "12 F at 2.70 to 3.24 Å [KF₁₂ anticuboctahedron]", "K2": "12 F at 2.66 to 2.89 Å [KF₁₂ cuboctahedron]", "Fe1": "6 F (4 at 2.05 and 2 at 2.10 Å) [FeF₆ octahedron, angles 86 to 94°]", "Fe2": "6 F (3 at 1.88, 1 at 2.01 and 2 at 2.03 Å) [FeF₆ octahedron, angles 85 to 97°]", "F1": "2 Fe at 2.01 and 2.10 Å (174° apart) and 4 K (1 at 2.84, 2 at 2.88 and 1 at 3.23 Å)", "F2 and F4": "1 Fe at 1.88 Å and 4 K at 2.66 to 2.93 Å", "F3": "2 Fe at 2.03 and 2.05 Å (175° apart) and 4 K (1 at 2.88, 2 at 2.89 and 1 at 3.24 Å)"}, "shortest_distances_of_other_pairs_Å": {"K–Fe": 3.5, "K–K": 3.68}, "lowest_mixture_of_other_formulas": [{"formula": "K2FeF5", "space_group": "C2/m", "share_of_atoms": 0.842, "formation_energy_eV_per_atom": -2.925, "structure_is_from": "the Materials Project"}, {"formula": "FeF2", "space_group": "P4_2/mnm", "share_of_atoms": 0.158, "formation_energy_eV_per_atom": -2.537, "structure_is_from": "the Materials Project"}], "energy_above_that_mixture_meV_per_atom": -5}, "measured": ["Measured at an unlisted temperature, in space group R-3m: a = 5.765 Å and c = 28.086 Å (Kim et al., Inorganic Chemistry, 2015; COD 4343400). The relaxed volume is 1.2% smaller. The relaxed crystal is less symmetric than the measured one: its cell's shape differs by strains of up to 0.6%, and its atoms are displaced by up to 0.04 Å.", "The measured magnetic order is ferrimagnetic, with Fe²⁺ spins roughly antiparallel to Fe³⁺ spins, at 10 K, by magnetisation and neutron diffraction, on a powder (Kim et al., Inorganic Chemistry, 2015).", "The measured net moment is 5.41 μB per formula unit, at 10 K, by magnetisation and neutron diffraction, on a powder (Kim et al., Inorganic Chemistry, 2015).", "The measured Curie temperature is 120 K, by magnetisation and neutron diffraction, on a powder (Kim et al., Inorganic Chemistry, 2015).", "A real order can be non-collinear, or repeat over a longer distance than any of the few arrangements that are calculated.", "A measured moment includes the orbital part, which a calculation without spin–orbit coupling leaves out.", "Measured on K4Fe3F12 (R-3m): net moment 0.285 μB/atom (at 10 K, by magnetisation and neutron diffraction, on a powder).", "Measured on K4Fe3F12 (R-3m): volume 14.18 Å³/atom (296 K, diffraction)."], "structure": {"cell": {"a": 9.963, "b": 5.758, "c": 9.838, "beta": 109.31}, "sites": [["K", "4i", 0.1392, 0, 0.4152], ["K", "4i", 0.2854, 0, 0.8628], ["Fe", "2a", 0, 0, 0], ["Fe", "4i", 0.42, 0, 0.2568], ["F", "4i", 0.2177, 0, 0.1217], ["F", "4i", 0.3838, 0, 0.6419], ["F", "8j", 0.0438, 0.2611, 0.8792], ["F", "8j", 0.1274, 0.2553, 0.6415]], "relaxed_in": "r²SCAN+U (U = 2.5 eV on Fe)", "before_relaxation": {"source": "a measured one from the Crystallography Open Database", "space_group": "R-3m", "cell": {"a": 5.765, "c": 28.086}, "sites": [["K", "6c", 0, 0, 0.1399], ["K", "6c", 0, 0, 0.2875], ["Fe", "3a", 0, 0, 0], ["Fe", "6c", 0, 0, 0.418], ["F", "18h", 0.1587, 0.8413, 0.6264], ["F", "18h", 0.1607, 0.8393, 0.4518]]}}, "notes_on_the_results": {"notes": ["A learned potential took the relaxation's first steps, and DFT finished it. Its relaxation looked for no distortion of lower symmetry, except any that an order of spins or orbitals brings. A separate calculation of its harmonic phonons, in the same method, gave an imaginary mode. That may mean that the crystal would distort at 0 K, but in a metal or a magnet it can also be only an error of that calculation. These values are for the structure as given.", "The crystal's structure is within 0.1 Å of space group R-3m.", "The crystal's relaxation began in space group R-3m with 19 atoms in the primitive cell, and didn't keep that symmetry.", "Through its 6 F, Fe1 shares corners with 6 Fe (Fe–F–Fe 174 to 175°). Through its 6 F, Fe2 shares corners with 3 Fe (Fe–F–Fe 174 to 175°). That count leaves out K.", "The magnetic order is undecided, since the lowest states are too close to rank with confidence.", "Occupations of the d shells' natural orbitals, out of 1 for each spin, with U = 2.5 eV on Fe: Fe1, majority 1.00 × 3, 0.99 × 2 and minority 1.00, 0.09, 0.07, 0.03 × 2; Fe2, majority 1.00 × 2, 0.99 × 3 and minority 0.21, 0.20, 0.09 × 3.", "The electrons with a U may settle in several states, and this is the lowest that a search found in this cell. The orbitals with a U have less symmetry than the starting structure, and the atoms were free to follow.", "The band gap runs from the top of the valence bands at the zone-boundary point k = (1, 0, −0.5) in the majority spin to the bottom of the conduction bands at the zone-boundary point k = (0, 0, 0.5) in the other. The least direct gap within one spin lies at the zone-boundary point k = (1, 0, −0.5). Here k is in the reciprocal axes of the conventional cell."]}, "run_times": {"relaxation_and_ground_state": ["r²SCAN+U single point, 3 runs (19 atoms, 32 k-points, spin-polarised): 32 s to 4.3 min each on 4 vCPUs (AMD EPYC), summing to 5.9 min.", "r²SCAN+U search for the lowest filling of the orbitals, 3 runs (19 atoms, spin-polarised, light settings): from 26 s (15 k-points) to 8.9 min (16 k-points) on 4 vCPUs (AMD EPYC), summing to 11 min.", "r²SCAN+U single point, 15 runs (19 atoms): from 10 s (24 k-points, light settings) to 97 s (32 k-points, spin-polarised) on 4 vCPUs (AMD EPYC), summing to 6.5 min.", "r²SCAN+U single point, 10 runs (38 atoms, 12 k-points, spin-polarised, light settings): 10 to 15 s each on 16 vCPUs (AMD EPYC), summing to 1.9 min.", "r²SCAN+U relaxation, 8 runs (spin-polarised): from 20 s (19 atoms, 32 k-points, 5 steps) to 47 s (38 atoms, 98 k-points, 2 steps) on 16 vCPUs (AMD EPYC), summing to 4.2 min.", "r²SCAN+U single point with band energies, 2 runs (19 atoms, 196 k-points, spin-polarised): 29 s (bands at 88 k-points) and 31 s (bands at 29 k-points) on 16 vCPUs (AMD EPYC).", "Together these used 3.4 vCPU-hours."]}}